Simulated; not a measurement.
{"formula": "CdP2", "space_group": "P2_1/c", "property": "spin–orbit splittings at the band edges", "method": {"name": "r²SCAN with spin–orbit coupling", "program": "dft", "known_error": "In our tests on 11 semiconductors with no atom heavier than tellurium, r²SCAN's split-off energies were typically 5% under the measured ones (in Carrier and Wei, arXiv:cond-mat/0403409), while its gaps are usually too narrow, and its spin splittings have had only one test against measurement (Sakano et al., arXiv:1205.3005)."}, "notes": ["The bands, and so the gap, were made self-consistent with spin–orbit coupling, with no atom moved.", "The crystal has an inversion, which with time reversal keeps every level twofold, so no band's spins are split."], "values": {"r²SCAN_gap_without_the_coupling_eV": 0.73, "r²SCAN_gap_with_the_coupling_eV": 0.73, "valence_top_at": "Γ", "conduction_bottom_at": "Γ", "valence_spin_splitting_meV": 0, "valence_spin_splitting_coefficient_α_eV_Å": 0, "conduction_spin_splitting_meV": 0, "conduction_spin_splitting_coefficient_α_eV_Å": 0}, "measured": ["Measured on CdP2 (phase not stated): band gap 2.02 eV.", "Measured on CdP2 (P43212): band gap 2.06 eV (single crystal, 300 K)."], "structure": {"cell": {"a": 9.502, "b": 7.631, "c": 7.954, "beta": 102.09}, "sites": [["Cd", "4e", 0.0749, 0.244, 0.3922], ["Cd", "4e", 0.3971, 0.5945, 0.2268], ["P", "4e", 0.0956, 0.7427, 0.8998], ["P", "4e", 0.2342, 0.5245, 0.4498], ["P", "4e", 0.244, 0.5213, 0.9183], ["P", "4e", 0.3635, 0.5672, 0.712]], "relaxed_in": "r²SCAN", "starting_structure": "a guess, made by putting other elements into another crystal's structure, and relaxing or resizing it with learned potentials"}, "ground_state": {"method": "r²SCAN", "program": "dft", "energy_above_hull_meV_per_atom": 10, "magnetic_order": "none"}, "notes_on_the_results": {"notes": ["Without the coupling, neither edge is a threefold level that lies clear of the other bands, so no split-off energy is given.", "The remaining notes are on the crystal's structure and ground state.", "The crystal lies 10 meV per atom above another structure of this formula, one from the Materials Project in space group P4_12_12.", "At its size, the gap in r²SCAN is typically 20 to 40% too narrow, by our tests, and can be under half the real one."]}, "run_times": {"this_property": ["r²SCAN+SOC single point with band energies (24 atoms, 30 k-points, with a search for the band edges over many further k-points): 35 s on 16 vCPUs (AMD EPYC)."]}}